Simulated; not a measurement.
{"formula": "Ti3PdZn6", "space_group": "P2_1/m", "property": "relaxed structure and formation energy", "method": {"name": "r²SCAN", "program": "dft", "known_error": "On alloys and other crystals with few anions or none in our tests, it missed measured formation enthalpies by 0.05 eV per atom and volumes by 1.5% on average. Its competing phases and elements may have used any of our builds. Put on one zero, their energies agreed within 0.13 meV per atom in nine of ten, but about one magnetic run in fifty ended in another state."}, "notes": ["The hull is built from a list of measured and predicted phases of these elements, in the same method. Most of those were relaxed by a learned potential and then loosely by DFT, which in a few left the potential's cell as it was.", "In our tests the cohesive energies of 22 transition metals missed by 0.4 eV per atom on average, and a compound carries its elements' errors in proportion.", "The states at the Fermi level are averaged over about 0.1 eV.", "A label such as Ti1 counts that element's sites, in the structure's order.", "The formation energy is relative to ω-Ti (lower in r²SCAN than its usual form), fcc Pd (ferromagnetic in r²SCAN, unlike the real metal; the moments lower that metal by about 10 meV per Pd atom) and hcp Zn.", "Our list of phases has no other structure of this formula, so none was compared.", "r²SCAN can give a metal moments that are too large, or that the real one lacks, and can choose the wrong order."], "caution": "Some of these results are doubtful; see the notes after them.", "values": {"formation_energy_eV_per_atom": -0.252, "energy_above_hull_meV_per_atom": 105, "cohesive_energy_eV_per_atom": 2.95, "band_gap_eV": 0.0, "states_at_fermi_level_per_eV_per_atom": 0.47, "unenhanced_sommerfeld_coefficient_mJ_per_K2_per_mol_of_atoms": 1.1, "density_g_per_cm3": 7.19, "volume_Å3_per_atom": 14.83, "magnetic_order": "antiferromagnetic", "kind_of_order_is_decided_in_this_method": false, "net_moment_μB_per_formula_unit": 0.0, "dimensions_of_bonding": 3, "is_polar": false, "nearest_neighbours_Å": {"Pd–Zn": 2.61, "Zn–Zn": 2.64, "Ti–Zn": 2.7}, "neighbours": {"Ti1": "8 Zn at 2.71 to 2.95 Å, 3 Ti (2 at 2.78 and 1 at 2.88 Å) and 1 Pd at 2.92 Å [anticuboctahedron]", "Ti2": "11 Zn at 2.70 to 2.85 Å and 1 Ti at 2.88 Å [anticuboctahedron]", "Ti3": "9 Zn at 2.70 to 2.90 Å, 2 Ti at 2.78 Å and 1 Pd at 2.84 Å [anticuboctahedron]", "Pd": "8 Zn at 2.61 to 2.84 Å, 2 Pd at 2.78 Å and 2 Ti at 2.84 and 2.92 Å [anticuboctahedron]", "Zn1 and Zn2": "3 Pd at 2.61 to 2.84 Å, 5 Zn at 2.71 to 2.98 Å and 4 Ti at 2.71 to 2.90 Å [anticuboctahedron]", "Zn3": "8 Zn at 2.64 to 2.89 Å and 4 Ti (1 at 2.78 and 3 at 2.79 Å) [anticuboctahedron]", "Zn4": "6 Zn at 2.66 to 2.98 Å, 1 Pd at 2.68 Å and 5 Ti at 2.70 to 2.95 Å [anticuboctahedron]", "Zn5": "7 Zn at 2.64 to 2.92 Å, 1 Pd at 2.72 Å and 4 Ti (2 at 2.74, 1 at 2.77 and 1 at 2.85 Å) [anticuboctahedron]", "Zn6": "7 Ti at 2.70 to 2.75 Å and 5 Zn at 2.71 to 2.94 Å [anticuboctahedron]"}, "lowest_mixture_of_other_formulas": [{"formula": "TiZn2", "space_group": "P6_3/mmc", "share_of_atoms": 0.8, "formation_energy_eV_per_atom": -0.29, "structure_is_from": "the Materials Project"}, {"formula": "TiPd2Zn", "space_group": "I4/mmm", "share_of_atoms": 0.133, "formation_energy_eV_per_atom": -0.634, "structure_is_from": "Alexandria"}, {"formula": "PdZn", "space_group": "P4/mmm", "share_of_atoms": 0.067, "formation_energy_eV_per_atom": -0.596, "structure_is_from": "the Materials Project"}], "energy_above_that_mixture_meV_per_atom": 105}, "structure": {"cell": {"a": 7.529, "b": 4.36, "c": 9.666, "beta": 110.82}, "sites": [["Ti", "2e", 0.0864, 0.25, 0.2299], ["Ti", "2e", 0.2892, 0.25, 0.0272], ["Ti", "2e", 0.6865, 0.25, 0.6385], ["Pd", "2e", 0.8848, 0.25, 0.438], ["Zn", "2e", 0.0963, 0.25, 0.7203], ["Zn", "2e", 0.288, 0.25, 0.5304], ["Zn", "2e", 0.4888, 0.25, 0.8329], ["Zn", "2e", 0.5046, 0.25, 0.3254], ["Zn", "2e", 0.6943, 0.25, 0.1401], ["Zn", "2e", 0.8988, 0.25, 0.9334]], "relaxed_in": "r²SCAN", "before_relaxation": {"source": "a calculated one from the Alexandria database", "space_group": "P2_1/m", "cell": {"a": 7.625, "b": 4.401, "c": 9.699, "beta": 110.51}, "sites": [["Ti", "2e", 0.0835, 0.25, 0.2289], ["Ti", "2e", 0.2891, 0.25, 0.0295], ["Ti", "2e", 0.6869, 0.25, 0.6399], ["Pd", "2e", 0.884, 0.25, 0.4396], ["Zn", "2e", 0.0957, 0.25, 0.7215], ["Zn", "2e", 0.2901, 0.25, 0.5279], ["Zn", "2e", 0.488, 0.25, 0.8337], ["Zn", "2e", 0.5022, 0.25, 0.3265], ["Zn", "2e", 0.6949, 0.25, 0.1394], ["Zn", "2e", 0.899, 0.25, 0.9323]]}}, "notes_on_the_results": {"notes": ["DFT reaches this structure both by itself and after a learned potential has taken the relaxation's first steps. No distortion of lower symmetry was looked for, except any that an order of spins or orbitals brings, so the crystal may be unstable against one.", "The magnetic order is undecided, since the lowest states are too close to rank with confidence."]}, "run_times": {"relaxation_and_ground_state": ["The learned potential PET-MAD, first guess at the structure, which DFT may not use (20 atoms): 9 s on 4 vCPUs (Intel Xeon).", "r²SCAN single point, 2 runs (20 atoms, 36 k-points, spin-polarised): 51 to 61 s each on 4 vCPUs (Intel Xeon).", "r²SCAN single point, 35 runs: from 21 s (20 atoms, 144 k-points, light settings) to 8.8 min (80 atoms, 48 k-points, spin-polarised, light settings) on 16 vCPUs (Intel Xeon), summing to 65 min.", "r²SCAN relaxation, 3 runs (spin-polarised): from 13 s (20 atoms, 50 k-points, 4 steps) to 2.9 min (40 atoms, 160 k-points, 5 steps) on 16 vCPUs (Intel Xeon), summing to 4.7 min.", "r²SCAN single point (40 atoms, 72 k-points, spin-polarised, light settings): 3.6 min on 16 vCPUs (Intel Xeon).", "r²SCAN single point with band energies (40 atoms, 160 k-points, bands at 137 k-points, spin-polarised): 4.3 min on 16 vCPUs (Intel Xeon).", "Together these used 21 vCPU-hours."]}}